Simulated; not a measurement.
{"formula": "GaRhSe3", "space_group": "P2_1/m", "property": "Bader charges", "method": {"name": "r²SCAN+rVV10, with Bader's analysis of the density", "program": "our DFT code", "known_error": "In our tests on over 100 crystals, our DFT code's and VASP's mean charges of an element differed by 0.01 e in the median, and by about 0.3 e at most, in perchlorates, where our DFT code's match a calculation with all the electrons."}, "notes": ["Sites are numbered by element in the order of the structure's list, and are given only where an element's atoms differ by 0.05 e or more.", "A Bader charge is not an oxidation state: in a salt it's usually smaller, and in an alloy it also counts how the atoms share the space.", "Our own script averages the atoms' charges, and gives any maximum of the density on a bond between two like atoms of a non-metal or metalloid to those atoms."], "caution": "The crystal's structure or ground state is in some doubt; see the notes after the results.", "values": {"mean_charges_e": {"Ga": 1.01, "Rh": 0.38, "Se": -0.46}, "charges_of_unlike_sites_e": {"Se1": -0.52, "Se2": -0.43, "Se3": -0.44}, "mean_basin_volumes_Å3": {"Ga": 15.2, "Rh": 15.6, "Se": 27.6}}, "structure": {"cell": {"a": 6.33, "b": 3.747, "c": 9.655, "beta": 97.51}, "sites": [["Ga", "2e", 0.0243, 0.25, 0.2504], ["Rh", "2e", 0.4522, 0.25, 0.8309], ["Se", "2e", 0.1442, 0.25, 0.647], ["Se", "2e", 0.398, 0.25, 0.2977], ["Se", "2e", 0.7198, 0.25, 0.052]], "relaxed_in": "r²SCAN+rVV10", "starting_structure": "a calculated one from the Alexandria database"}, "ground_state": {"method": "r²SCAN+rVV10", "program": "our DFT code", "energy_above_hull_meV_per_atom": 68, "magnetic_order": "none"}, "notes_on_the_results": {"notes": ["The remaining notes are on the crystal's structure and ground state.", "Another structure of this formula, one from Alexandria in space group Pnma, lies 58 meV per atom below the crystal.", "At its size, the gap in r²SCAN+rVV10 is typically 20 to 40% too narrow, by our tests, and can be under half the real one."]}, "run_times": {"this_property": ["Our DFT code, r²SCAN+rVV10 single point with Bader charges (10 atoms, 168 k-points): 35 s on 4 vCPUs (AMD EPYC)."]}}